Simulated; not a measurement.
{"formula": "Mg2Sn2As3P", "space_group": "C2", "property": "point defect", "of": {"defect": "Li on Mg's site"}, "method": {"name": "HSE06 supercell at one k-point, with the atoms held where r²SCAN+rVV10 left them after a search in PBEsol, and corrected for its size", "program": "VASP 6.6.1, with our DFT code for the band gap and the permittivities, and pydefect 0.10.1 for the correction", "known_error": "Only two deep acceptors' levels were checked, which were 0.06 and 0.13 eV deeper than measured."}, "notes": ["Charges from +1 to −1 were calculated, in a supercell of 48 atoms whose images lie 11.2 Å apart. There, at one mean-value k-point, away from Γ, VASP relaxed ten defect structures with PBEsol, and then, with r²SCAN+rVV10, the best at each charge that the defect held. A relaxation stops, often at its first step in the second functional, once it is predicted to gain under 4 meV more in the first or 8 meV in the second, and that gain is counted. One that runs out of steps may have up to 50 meV left. The size correction (after Kumagai and Oba) uses a static permittivity of 11.3 to 12.2 by axis.", "Only the nearest neighbours are listed, so longer bonds may be left out.", "A shallow level's depth isn't the hybrid's own, since the model takes its mass and permittivity from the study in r²SCAN.", "The remaining notes are on the crystal's structure and ground state.", "The gap in r²SCAN+rVV10 is typically 20 to 30% too narrow, by our tests."], "caution": "Some of these results are doubtful; see the notes after them.", "structure": {"cell": {"a": 13.186, "b": 6.044, "c": 6.004, "beta": 116.86}, "sites": [["Mg", "4c", 0.121, 0, 0.8629], ["Sn", "4c", 0.1242, 0.5105, 0.3777], ["As", "2a", 0, 0.2578, 0], ["As", "4c", 0.2502, 0.2579, 0.7533], ["P", "2b", 0, 0.7493, 0.5]], "relaxed_in": "r²SCAN+rVV10", "starting_structure": "a calculated one from the Open Quantum Materials Database"}, "values": {"host_band_gap_eV": 1.49, "stable_charges": [0, -1], "transition_levels": [{"charges": "0/-1", "above_valence_band_eV": 0.04, "below_conduction_band_eV": 1.44, "kind": "shallow acceptor"}]}, "ground_state": {"method": "r²SCAN+rVV10", "program": "our DFT code", "energy_above_hull_meV_per_atom": 2, "magnetic_order": "none"}, "notes_on_the_results": {"notes": ["VASP then ran HSE06 on two of the defect's structures and on the perfect cell, with the atoms held. Those are the states that were stable in r²SCAN or might become so, and the hybrid hasn't tested any other charge. The valence-band top is the perfect cell's highest level, moved by r²SCAN's step from its k-point to the true top, and the gap of 1.5 eV is HSE06's by our DFT code. These values leave out spin–orbit coupling, which narrows the ground state's gap by 0.05 eV.", "As the Fermi level rises through the gap, the defect's charge goes from 0 to −1. (0/−1) is shallow: no deeper state of its hole was found, and a hydrogen-like model with a calculated band mass of 0.42 free-electron masses binds it by roughly 0.042 eV. No positive state was found to be stable in the gap.", "Counting from the valence-band top, the study from r²SCAN+rVV10's energies, in the same gap, has (0/−1) shallow, about 0.042 eV from the valence-band top by a hydrogen-like model.", "At a charge of −1, it has 1 P at 2.44 Å and 3 As at 2.51 Å, where Mg had 1 P at 2.54 Å and 3 As at 2.61 Å.", "In HSE06 some of the charge is in a band at a charge of 0, so that state is left out.", "These further numbers aren't settled. A state at a charge of 0 isn't counted, since some of the charge is in a band. If it is counted, then by HSE06's own states, at 0 and −1, (0/−1) lies 0.25 eV above the valence-band top. The energy of so spread a hole depends on the cell. At its one k-point, the perfect crystal's highest filled level lies 0.10 eV below the valence-band top, and the hole gains up to 0.10 eV by exchange with itself."]}, "run_times": {"this_property": ["Our DFT code, r²SCAN single point, 2 runs (8 atoms): 10 s (50 k-points) and 17 s (200 k-points) on 4 vCPUs (AMD EPYC).", "Our DFT code, r²SCAN single point with band energies, 3 runs (8 atoms): from 8 s (50 k-points, bands at 5 k-points) to 20 s (50 k-points, bands at 106 k-points) on 4 vCPUs (AMD EPYC), summing to 47 s.", "Our DFT code, HSE06 single point with band energies (8 atoms, 75 k-points, bands at 3 k-points): 2.0 min on 16 vCPUs (AMD EPYC).", "Our DFT code, r²SCAN DFPT Γ-point phonons, permittivity and Born charges with their ground state (8 atoms, 120 k-points, 8×8×8 k-mesh for the density and further k-points of its own for the field's response): 2.8 min on 16 vCPUs (AMD EPYC).", "pydefect, finite-size charge corrections, 10 runs: 2 to 3 s each on 4 vCPUs (AMD EPYC), summing to 29 s.", "Its runs, timed or not, include those on the perfect crystal, and the semilocal search for the defect's structures."]}}